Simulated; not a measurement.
{"formula": "Rb8OBr3Cl3", "space_group": "R-3m", "property": "orbital make-up of the electronic states", "method": {"name": "r²SCAN+rVV10, with Löwdin's projections of the states", "program": "our DFT code", "known_error": "In our tests on 61 crystals, our DFT code and VASP agreed within 0.05 eV on a centre and 1 point on a share nine times in ten, but another choice of orbitals often changes a share by 10 to 60% of itself, and typically moves a centre by 0.1 eV, or by 0.3 for an early metal's d and 0.7 for a metal's p."}, "notes": ["Our DFT code projects the states on free atoms' orbitals, made orthogonal by Löwdin's method, and our own script averages over energy, so counts and shares are approximate.", "A shell's centre is the mean energy of the middle 80% of its filled states, over all its element's atoms, and its marks are the means around their 10% and 90% points. Its count includes its share of the bonds, so a formally empty shell has one too.", "What a shell has below the lowest energy that is counted, as in the 2s bands of N, O and F, is left out, so its count can be short.", "Energies are from the valence-band top, and states are counted down to −12 eV, or −17 for Rb 4p. A shell may have gaps between its marks, so its centre is a mean and needn't be a level. Weight in a distant band can pull a mark far out, and the centre too.", "The shares of the highest filled and the lowest empty state are means over any states that are degenerate with them. Those within 0.3 eV can differ, since a flatter band nearby can outweigh that state.", "These states are calculated without spin–orbit coupling, which would split Br 4p and Rb 4p.", "The remaining notes are on the crystal's structure and ground state.", "The gap in r²SCAN+rVV10 is typically 20 to 30% too narrow, by our tests."], "caution": "Some of these results are doubtful; see the notes after them.", "values": {"filled_shells": {"Rb 4p": {"electrons_per_atom": 6.0, "centre_eV": -11.11, "lower_mark_eV": -11.3, "upper_mark_eV": -10.9}, "O 2p": {"electrons_per_atom": 5.4, "centre_eV": 0.0, "lower_mark_eV": 0.0, "upper_mark_eV": 0.0}, "Br 4p": {"electrons_per_atom": 5.8, "centre_eV": -2.97, "lower_mark_eV": -3.3, "upper_mark_eV": -2.8}, "Cl 3p": {"electrons_per_atom": 5.8, "centre_eV": -3.44, "lower_mark_eV": -3.6, "upper_mark_eV": -3.2}}, "shares_within_0.3_eV_of_the_valence_band_top_percent": {"O 2p": 89, "the rest": 10}, "shares_within_0.3_eV_of_the_conduction_band_bottom_percent": {"O 2p": 1, "Br 4p": 1, "Cl 3p": 1, "the rest": 98}, "shares_of_the_highest_filled_state_percent": {"O 2p": 89, "Cl 3p": 1, "the rest": 10}, "shares_of_the_lowest_empty_state_percent": {"the rest": 100}}, "structure": {"cell": {"a": 9.295, "c": 23.417}, "sites": [["Rb", "6c", 0, 0, 0.2543], ["Rb", "18h", 0.1408, 0.8592, 0.0668], ["O", "3a", 0, 0, 0], ["Br", "9d", 0.5, 0, 0.5], ["Cl", "9e", 0.5, 0, 0]], "relaxed_in": "r²SCAN+rVV10", "starting_structure": "a calculated one from the Alexandria database"}, "ground_state": {"method": "r²SCAN+rVV10", "program": "our DFT code", "energy_above_hull_meV_per_atom": 27, "magnetic_order": "none"}, "notes_on_the_results": {"notes": ["The highest energy at which Rb 4p holds most of the states is −10.82 eV, and the next band begins 6.95 eV above that.", "The rest of the states lies in shells that aren't named, such as most elements' outer s, or in no orbital, as between the atoms. At the conduction-band bottom it is so large that the named shells are a poor description. Most metals' empty p shells aren't projected on, so their neighbours' counts and shares take in part of that weight."]}, "run_times": {"this_property": ["Our DFT code, r²SCAN+rVV10 single point with density of states (15 atoms, 4×4×4 k-mesh, 8×8×8 k-mesh for the density of states): 21 s on 16 vCPUs (AMD EPYC)."]}}